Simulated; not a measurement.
{"material": "amorphous SiO₂/largely crystalline HfO₂ with an oxide layer of 50% Li and 50% U", "family": "dipole layers between amorphous silica and largely crystalline hafnia", "design": {"dopant": "Li", "codopant": "U", "share": 50}, "added_cations_1e14_per_cm2": {"Li": 3.63, "U": 3.63}, "method": "Learned potentials made this structure. NEP89 quenched the two films, and PET-MAD relaxed them, and then, with every mass set to 25 u, melted the middle of the stack at 5000 K, held it at 3200 K for 4.5 ps, cooled it to 1400 K in 9 ps and then to 100 K, and relaxed it. r²SCAN at 500 eV (PAW, Γ point, dipole correction) then relaxed it for up to 12 steps, towards 0.12 eV/Å. Atoms tagged 0 stayed where the potentials put them, and those tagged 2 moved as one body. The undoped stacks' and crystalline oxides' values were calculated beforehand in the DFT code, with the same PAW files. A threshold shift is the vacuum step of a blank, which is the same stack with a layer of HfO₂, less this stack's.", "check_against_measurements": "This method missed its check: for six elements, differences between mean shifts were 0.32 V off, where 0.25 was allowed and predicting no change gives 0.44. That supports a large change's direction, and not its size. The other quantities are unchecked. No measured shift was compared for Li. No measured shift was compared for U.", "limits": "There is no silicon channel, gate metal or fixed charge, and the layer was put at the interface by hand. The potentials have no explicit long-range electrostatics. PET-MAD's energies favour large dipoles more than r²SCAN's do, so it probably exaggerates differences between layers. The slab's free faces can set its gap. The melt's height is fixed by an assumed volume for each oxide, which the added thickness mostly repeats.", "note": "This is one small glass. Its step scatters from glass to glass by 0.6 to 1.2 V, depending on the layer, so only the mean of many is a prediction. A state's shares are as the DFT code divides it among the atoms, and another division would give other shares.", "zero_of_the_shifts": "The blank only adds HfO₂ to HfO₂, which should shift nothing, yet its vacuum step lies 0.26 ± 0.05 V from that of the stack with no layer, for an unknown cause. So the zero of these shifts is unsure by about that much, and those from the blank were mostly more negative than the measured ones.", "threshold_shift_of_all_cells_V": {"mean": -0.603, "standard_error": 0.077, "cells": 122, "mean_from_the_stack_with_no_layer": -0.338}, "r2SCAN": {"vacuum_step_hafnia_less_silica_eV": -1.143, "slab_gap_eV": 1.72, "highest_filled_state_shares": {"O": 0.93, "Si": 0.0, "Hf": 0.05, "Li": 0.01, "U": 0.0}, "lowest_empty_state_shares": {"O": 0.1, "Si": 0.0, "Hf": 0.0, "Li": 0.0, "U": 0.89}, "threshold_shift_V": 0.089, "largest_force_left_eV_per_angstrom": 0.077, "dopants": {"Li": {"effective_coordination_number": 3.62, "oxygen_bond_angstrom": 2.012, "share_of_its_oxygens_on_Si": 0.44, "share_of_its_oxygens_on_Hf": 0.5}, "U": {"effective_coordination_number": 4.89, "oxygen_bond_angstrom": 2.049, "share_of_its_oxygens_on_Si": 0.19, "share_of_its_oxygens_on_Hf": 0.67}}, "Si_O_Si_bridges": 44, "oxygens_on_one_Si": 8, "O_O_bonds": 0}, "structure_from_the_learned_potentials": {"cell_angstrom": [10.5, 10.5, 29.0], "elements": "O Si O O O Si Si Si Si O O Si O O Si O O Si O O O Si O O O O O Si Si Si O O O O O Si O Si O Si O O O Si Si O O O Si Si O O Si O Si O O O O O O Si O O Si O O O O O O Si Hf O O Hf O Hf O Hf O O Hf O Hf O O O O O Hf Hf Hf O O Hf O O O Hf O Hf O Hf O O O O Hf Hf Hf Hf O Hf O O O Hf O O O O O Hf O Hf O O O O Hf O O O O Hf O O O O O Hf O O O O Li Li O O O U Li O U U Li O U O O O O O O O", "tags": "0001011010000111101011011110001101000101110000011001111010000110010101112222112111222211111122212211222211112211122221122121221111122111212222111111111111111111111111", "positions_angstrom": [[9.705, 2.914, 5.421], [5.353, 4.503, 6.832], [2.316, 9.972, 5.946], [5.729, 3.972, 10.842], [0.91, 6.389, 7.762], [8.428, 5.731, 12.274], [4.953, 0.069, 11.963], [0.956, 6.766, 6.162], [1.293, 8.459, 11.164], [6.154, 0.969, 8.027], [7.594, 1.298, 5.859], [10.492, 2.656, 8.571], [0.578, 3.699, 7.476], [7.824, 8.79, 10.245], [4.625, 2.725, 10.937], [1.587, 7.325, 10.087], [1.73, 9.892, 10.479], [9.18, 1.547, 6.198], [5.07, 10.171, 10.358], [6.654, 5.392, 6.452], [0.79, 4.408, 11.854], [2.352, 0.021, 13.823], [1.204, 1.643, 8.949], [6.34, 9.22, 20.088], [8.733, 6.429, 10.795], [5.236, 1.679, 12.001], [8.571, 4.145, 11.924], [7.882, 5.614, 7.458], [3.874, 9.891, 6.482], [2.011, 6.292, 8.947], [6.963, 6.196, 12.776], [6.31, 6.399, 9.981], [5.508, 2.968, 6.315], [3.091, 5.559, 12.366], [10.183, 0.298, 5.848], [0.75, 9.684, 6.411], [4.953, 0.424, 5.78], [7.727, 7.226, 9.78], [9.308, 1.839, 7.796], [2.321, 4.584, 11.363], [9.767, 0.115, 9.871], [3.185, 3.21, 11.46], [0.666, 5.363, 5.339], [6.073, 1.426, 6.462], [3.725, 6.947, 6.645], [9.153, 5.271, 6.613], [5.13, 4.514, 8.453], [2.262, 4.914, 9.749], [9.992, 3.483, 11.542], [10.303, 4.247, 6.155], [4.221, 5.457, 6.187], [9.942, 3.24, 9.949], [0.81, 0.114, 9.351], [8.783, 0.071, 12.204], [6.263, 4.822, 9.546], [3.804, 10.355, 8.046], [10.221, 2.221, 12.503], [2.442, 7.147, 5.709], [4.506, 8.368, 6.408], [0.769, 9.697, 8.044], [0.193, 8.203, 5.945], [9.063, 9.62, 10.929], [6.086, 9.769, 12.754], [7.91, 7.113, 8.108], [4.909, 0.551, 8.996], [2.375, 9.212, 14.823], [7.689, 4.542, 8.679], [4.398, 2.006, 9.517], [3.37, 6.848, 8.241], [3.498, 10.324, 12.672], [10.18, 8.534, 11.383], [9.898, 0.782, 13.157], [0.978, 6.732, 23.222], [0.97, 2.73, 21.654], [0.978, 5.255, 21.838], [4.476, 1.478, 23.235], [8.933, 5.171, 17.509], [4.635, 10.299, 19.341], [2.728, 5.582, 23.654], [1.006, 10.257, 18.959], [0.976, 4.98, 18.523], [9.362, 6.677, 19.756], [6.226, 4.141, 22.128], [6.228, 0.33, 23.661], [0.974, 1.475, 23.234], [7.974, 0.009, 21.84], [6.095, 5.039, 20.133], [2.881, 6.101, 19.999], [4.017, 1.611, 18.583], [10.449, 9.916, 17.046], [6.106, 8.464, 17.081], [6.174, 1.929, 17.894], [7.977, 6.731, 23.225], [4.473, 7.979, 21.647], [0.976, 0.01, 21.833], [9.134, 5.756, 15.541], [2.725, 2.772, 23.609], [7.971, 2.731, 21.649], [4.764, 5.432, 14.59], [8.684, 0.035, 16.338], [6.229, 8.021, 23.602], [7.976, 1.48, 23.233], [4.477, 0.006, 21.846], [2.726, 4.14, 22.133], [9.784, 9.517, 19.962], [10.3, 4.074, 15.799], [2.707, 9.851, 20.034], [10.236, 7.426, 15.737], [6.226, 9.393, 22.13], [9.725, 9.396, 22.119], [3.197, 1.556, 16.741], [4.735, 6.483, 19.514], [2.27, 6.716, 15.45], [4.477, 6.726, 23.23], [2.72, 8.024, 23.6], [9.719, 2.776, 23.611], [7.972, 7.981, 21.64], [1.265, 8.486, 16.419], [7.109, 9.593, 15.453], [9.727, 5.586, 23.652], [4.476, 5.255, 21.839], [4.67, 5.651, 17.57], [9.727, 8.026, 23.59], [0.976, 6.59, 19.706], [4.473, 2.727, 21.649], [2.725, 9.392, 22.125], [4.566, 8.258, 18.481], [6.749, 3.9, 17.965], [1.714, 2.795, 16.874], [5.505, 10.412, 17.409], [7.923, 5.186, 19.27], [9.728, 0.332, 23.65], [6.226, 5.58, 23.653], [1.242, 8.036, 18.41], [4.661, 7.57, 12.75], [8.13, 8.358, 19.539], [2.722, 0.329, 23.653], [9.401, 0.882, 14.669], [7.976, 5.258, 21.837], [0.978, 7.98, 21.636], [6.223, 2.772, 23.604], [9.724, 4.143, 22.134], [2.381, 10.286, 17.383], [8.145, 1.612, 17.348], [7.942, 9.16, 17.744], [7.214, 6.832, 15.812], [5.296, 5.319, 12.584], [10.314, 7.693, 13.367], [7.375, 4.304, 15.214], [5.02, 8.106, 15.272], [0.853, 0.032, 13.158], [6.707, 8.155, 13.965], [1.145, 2.917, 14.992], [0.342, 1.665, 18.81], [5.847, 4.815, 16.213], [3.338, 7.111, 13.956], [7.943, 1.365, 20.328], [9.474, 5.959, 13.494], [10.399, 3.438, 17.841], [2.592, 1.329, 14.733], [8.479, 8.346, 13.505], [1.783, 7.982, 12.609], [4.944, 2.713, 16.359], [6.865, 6.964, 18.618], [9.389, 3.872, 19.786], [6.235, 1.225, 19.692]]}, "structure_after_r2SCAN": {"cell_angstrom": [10.5, 10.5, 29.0], "elements": "O Si O O O Si Si Si Si O O Si O O Si O O Si O O O Si O O O O O Si Si Si O O O O O Si O Si O Si O O O Si Si O O O Si Si O O Si O Si O O O O O O Si O O Si O O O O O O Si Hf O O Hf O Hf O Hf O O Hf O Hf O O O O O Hf Hf Hf O O Hf O O O Hf O Hf O Hf O O O O Hf Hf Hf Hf O Hf O O O Hf O O O O O Hf O Hf O O O O Hf O O O O Hf O O O O O Hf O O O O Li Li O O O U Li O U U Li O U O O O O O O O", "tags": "0001011010000111101011011110001101000101110000011001111010000110010101112222112111222211111122212211222211112211122221122121221111122111212222111111111111111111111111", "positions_angstrom": [[9.705, 2.914, 5.421], [5.353, 4.503, 6.832], [2.316, 9.972, 5.946], [5.729, 4.009, 10.835], [0.91, 6.389, 7.762], [8.489, 5.798, 12.244], [4.995, 0.132, 11.936], [0.956, 6.766, 6.162], [1.302, 8.473, 11.145], [6.154, 0.969, 8.027], [7.594, 1.298, 5.859], [10.492, 2.656, 8.571], [0.578, 3.699, 7.476], [7.831, 8.805, 10.253], [4.634, 2.759, 10.928], [1.574, 7.311, 10.096], [1.75, 9.896, 10.459], [9.18, 1.547, 6.198], [5.103, 10.18, 10.352], [6.654, 5.392, 6.452], [0.822, 4.479, 11.836], [2.396, 0.13, 13.768], [1.204, 1.643, 8.949], [6.54, 9.501, 20.001], [8.773, 6.448, 10.744], [5.286, 1.732, 11.982], [8.621, 4.202, 11.944], [7.882, 5.614, 7.458], [3.874, 9.891, 6.482], [2.011, 6.292, 8.947], [7.032, 6.279, 12.756], [6.322, 6.412, 9.983], [5.508, 2.968, 6.315], [3.131, 5.636, 12.318], [10.183, 0.298, 5.848], [0.75, 9.684, 6.411], [4.953, 0.424, 5.78], [7.738, 7.245, 9.767], [9.308, 1.839, 7.796], [2.355, 4.627, 11.348], [9.773, 0.119, 9.847], [3.203, 3.245, 11.476], [0.666, 5.363, 5.339], [6.073, 1.426, 6.462], [3.725, 6.947, 6.645], [9.153, 5.271, 6.613], [5.13, 4.514, 8.453], [2.294, 4.914, 9.731], [10.033, 3.55, 11.514], [10.303, 4.247, 6.155], [4.221, 5.457, 6.187], [9.953, 3.295, 9.927], [0.818, 0.117, 9.342], [8.818, 0.137, 12.17], [6.269, 4.838, 9.534], [3.804, 10.355, 8.046], [10.306, 2.264, 12.424], [2.442, 7.147, 5.709], [4.506, 8.368, 6.408], [0.769, 9.697, 8.044], [0.193, 8.203, 5.945], [9.073, 9.644, 10.922], [6.141, 9.872, 12.737], [7.91, 7.113, 8.108], [4.909, 0.551, 8.996], [2.469, 9.336, 14.777], [7.689, 4.542, 8.679], [4.392, 2.006, 9.527], [3.37, 6.848, 8.241], [3.53, 10.406, 12.617], [10.194, 8.566, 11.385], [9.947, 0.852, 13.099], [1.15, 7.026, 23.14], [1.142, 3.024, 21.571], [1.15, 5.549, 21.756], [4.648, 1.772, 23.152], [9.083, 5.38, 17.435], [4.807, 10.503, 19.277], [2.9, 5.876, 23.572], [1.17, 10.468, 18.867], [1.097, 5.243, 18.43], [9.526, 6.895, 19.693], [6.398, 4.436, 22.046], [6.4, 0.624, 23.578], [1.146, 1.769, 23.151], [8.146, 0.303, 21.757], [6.25, 5.17, 20.032], [3.027, 6.267, 19.937], [4.167, 1.77, 18.434], [10.546, 10.098, 16.955], [6.215, 8.589, 17.057], [6.292, 2.125, 17.804], [8.148, 7.025, 23.142], [4.645, 8.273, 21.564], [1.148, 0.304, 21.75], [9.215, 5.917, 15.463], [2.897, 3.066, 23.526], [8.143, 3.026, 21.566], [4.82, 5.544, 14.507], [8.757, 0.179, 16.282], [6.401, 8.315, 23.519], [8.147, 1.774, 23.15], [4.649, 0.3, 21.763], [2.898, 4.434, 22.05], [9.941, 9.774, 19.87], [10.388, 4.215, 15.717], [2.863, 10.114, 19.944], [10.306, 7.612, 15.629], [6.398, 9.687, 22.047], [9.897, 9.69, 22.036], [3.306, 1.762, 16.619], [4.893, 6.658, 19.487], [2.334, 6.83, 15.424], [4.649, 7.02, 23.147], [2.892, 8.318, 23.517], [9.89, 3.07, 23.528], [8.144, 8.275, 21.557], [1.335, 8.658, 16.356], [7.198, 9.687, 15.373], [9.899, 5.88, 23.57], [4.647, 5.549, 21.756], [4.856, 5.935, 17.506], [9.898, 8.321, 23.507], [1.134, 6.819, 19.662], [4.645, 3.022, 21.567], [2.897, 9.686, 22.042], [4.714, 8.464, 18.486], [6.875, 4.118, 17.822], [1.889, 3.074, 16.788], [5.701, 10.572, 17.355], [8.076, 5.412, 19.192], [9.899, 0.626, 23.568], [6.398, 5.874, 23.57], [1.389, 8.262, 18.352], [4.708, 7.662, 12.702], [8.308, 8.59, 19.476], [2.894, 0.624, 23.571], [9.448, 1.002, 14.6], [8.148, 5.553, 21.754], [1.15, 8.275, 21.553], [6.395, 3.066, 23.521], [9.896, 4.438, 22.051], [2.471, 10.506, 17.26], [8.253, 1.77, 17.268], [8.084, 9.264, 17.636], [7.308, 6.954, 15.809], [5.334, 5.473, 12.44], [10.37, 7.825, 13.38], [7.507, 4.477, 15.129], [5.092, 8.201, 15.236], [0.889, 0.076, 13.125], [6.738, 8.251, 13.92], [1.252, 3.081, 14.891], [0.495, 1.888, 18.692], [5.953, 4.983, 16.117], [3.386, 7.191, 13.915], [8.089, 1.65, 20.247], [9.56, 6.078, 13.428], [10.564, 3.658, 17.752], [2.622, 1.473, 14.636], [8.495, 8.435, 13.436], [1.819, 8.028, 12.596], [5.05, 2.915, 16.239], [7.008, 7.169, 18.64], [9.559, 4.082, 19.669], [6.372, 1.505, 19.614]]}, "run_times": ["melt and quench of 2 cells with the learned potential PET-MAD, 64 runs (166 atoms): 2,204 to 5,526 s each on 4 vCPUs (AMD EPYC, Intel Xeon).", "r²SCAN relaxation, 127 runs (166 atoms): 460 to 5,782 s each on 16 vCPUs (AMD EPYC, Intel Xeon).", "HSE06 single point, 4 runs (166 atoms): 668 to 1,312 s each on 16 vCPUs (AMD EPYC, Intel Xeon)."]}